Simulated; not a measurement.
{"material": "Mo on GaP(001)", "family": "semiconductors under one contact", "design": {"semiconductor": "GaP", "face": "(001)", "contact": "Mo"}, "name": "Mo on GaP(001)", "semiconductor": "GaP", "semiconductor_face": "(001)", "contact": "Mo", "contact_structure": "bcc", "contact_space_group": "Im-3m", "spin": "none, so any magnetic order is left out", "terminating_element": null, "segregated_element": null, "method": "Periodic cells of alternating semiconductor and contact, each with two interfaces and its own orientation of the contact, which takes the strain. The learned potential PET-MAD chose each cell's endings and arrangement. Our DFT code then relaxed all but the semiconductor's middle in r²SCAN (PAW, 480 eV). A barrier joins r²SCAN's Fermi level to the bulk's HSE06 band edges through the electrostatic potential in that middle, with spin–orbit coupling in the valence edge. It and the interface energy are means of the cell's two interfaces. The interface energy is against the bulk semiconductor and the strained contact, whose strain energy is the learned potential's, at the chemical potentials given, and against the pure element for any added atoms. A relaxation has settled once its forces are under 0.12 eV/Å and the next step promises under 0.03 eV, or once they are under 0.35 eV/Å and two steps have gained under 0.03 eV.", "check_against_measurements": {"summary": "The calculated electron barriers were compared with 84 published values, for cleanly laid metals and a few silicides on 16 semiconductors, and their difference between two semiconductors under one contact was 0.42 eV off (root mean square), or 0.38 eV without two partly finished cases. Diamond, SiC, GaN and ZnO were then set aside, as their barriers had been 0.6 to 1.2 eV off in separate checks of changing the contact, and on the other eleven it was 0.30 eV off, against 0.58 eV for predicting none, with barriers that were 0.16 eV too low on average, and nearly 0.4 eV on ZnS, ZnTe and CdTe. The difference between two contacts on one III–V crystal was worse than predicting none, and so was that between two nitrides or other such compounds on Si or Ge. On Ge, counting a later comparison, six of the seven contacts that were calculated under 0.35 eV measure 0.49 to 0.60. The ordered alloys, InAs, GaSb, AlSb, AlP, BP, BAs, BeTe, CdSe, the polar faces of CdS, compound contacts on any of these but Si and Ge, hole barriers, interface energies and the effect of changing the face are unchecked.", "properties": {"electron barrier": {"bar": "missed, with an error in a change of 0.42 eV, against a bar of 0.40 and 1.50 for predicting no change, once two partly finished cases are counted", "least_change_taken_as_resolved": "0.45 eV"}}, "failed": {"a barrier's change between two contacts on one III–V crystal": "an error in a change of 0.22 eV, against a bar of 0.40 and 0.17 for predicting no change", "a barrier's change between two nitrides or other such compounds on Si or Ge": "an error in a change of 0.36 eV, against a bar of 0.40 and 0.26 for predicting no change"}}, "notes": ["every interface is clean and at 0 K; the search lets the outer 3 to 4 Å of each crystal mix, which for a reactive metal can take up most or all of the contact, as that may be only 11 Å thick", "the search is short and can miss the lowest arrangement, and the barriers have no image lowering or band bending", "the k-mesh is shifted to leave out the zone's centre, so states at a band's very edge aren't sampled; a negative barrier means that the Fermi level lies in the band, and its size is rough", "VASP supplied the band edges' small steps from the k-mesh to the true extrema, and the spin–orbit shift"], "caution": "Some of these results are doubtful; see the notes after them.", "electron_barrier_eV": 1.22, "hole_barrier_eV": 1.01, "hse06_band_gap_eV": 2.23, "interface_energy_J_per_m2": 1.27, "values_are": "means over the cells", "cells_without_a_result": 0, "barrier_standard_error_eV": 0.09, "barrier_standard_error_is": "from these cells' scatter", "chemical_potentials_against_the_elements_eV": {"Ga": -0.53, "P": -0.53, "Mo": 0.0}, "cells": [{"contact_face": "(110)", "contact_strains_percent": [5.9, -0.1], "area_angstrom2": 44.6, "formula": "Ga24Mo42P27", "electron_barrier_eV": 1.01, "hole_barrier_eV": 1.22, "interface_energy_J_per_m2": 1.31, "k_mesh": [6, 4, 1], "largest_force_eV_per_angstrom": 0.039, "relaxation_settled": true, "thickest_mixed_layer_angstrom": 0.0, "contact_atoms": 42, "contact_atoms_over_3.6_angstrom_from_the_semiconductors": 30, "structure_from_the_learned_potential": {"lattice_angstrom": [[3.854, 3.854, 0.0], [-7.707, 3.854, 0.0], [1.93, -1.919, 38.42]], "species": ["Mo", "Mo", "Mo", "Mo", "Mo", "Mo", "Mo", "Mo", "Mo", "Mo", "Mo", "Mo", "P", "P", "P", "Ga", "Ga", "Ga", "P", "P", "P", "Ga", "Ga", "Ga", "P", "P", "P", "Ga", "Ga", "Ga", "P", "P", "P", "Ga", "Ga", "Ga", "P", "P", "P", "Ga", "Ga", "Ga", "P", "P", "P", "Ga", "Ga", "Ga", "P", "P", "P", "Ga", "Ga", "Ga", "P", "P", "P", "Ga", "Ga", "Ga", "P", "P", "P", "Mo", "Mo", "Mo", "Mo", "Mo", "Mo", "Mo", "Mo", "Mo", "Mo", "Mo", "Mo", "Mo", "Mo", "Mo", "Mo", "Mo", "Mo", "Mo", "Mo", "Mo", "Mo", "Mo", "Mo", "Mo", "Mo", "Mo", "Mo", "Mo", "Mo"], "cartesian_positions_angstrom": [[-0.008, 5.774, -14.157], [-4.484, 5.189, -14.133], [0.614, 2.505, -14.132], [-2.547, 7.029, -14.12], [-1.322, 0.663, -14.12], [-1.933, 3.847, -14.086], [2.88, 2.911, -12.03], [-6.755, 4.776, -12.036], [-4.191, 3.633, -11.96], [0.323, 4.066, -11.96], [-1.702, 2.175, -11.923], [-2.162, 5.519, -11.928], [-3.858, 1.923, -10.292], [-3.976, 5.368, -10.224], [0.129, 2.325, -10.227], [-1.976, 5.732, -8.891], [-1.879, 1.974, -8.895], [-5.777, 5.782, -8.745], [1.965, 3.903, -7.498], [-5.817, 3.804, -7.498], [-1.926, 3.851, -7.483], [-3.862, 3.848, -6.132], [0.001, 0.002, -6.103], [0.01, 3.86, -6.132], [-3.854, 5.781, -4.769], [0.0, 1.927, -4.769], [-3.854, 1.927, -4.769], [-1.927, 1.927, -3.406], [-1.927, 5.781, -3.406], [1.927, 1.927, -3.406], [-1.927, 3.854, -2.044], [-5.781, 3.854, -2.044], [1.927, 3.854, -2.044], [0.0, 0.0, -0.681], [0.0, 3.854, -0.681], [-3.854, 3.854, -0.681], [0.0, 1.927, 0.681], [-3.854, 1.927, 0.681], [-3.854, 5.781, 0.681], [-1.927, 5.781, 2.044], [1.927, 1.927, 2.044], [-1.927, 1.927, 2.044], [-5.781, 3.854, 3.406], [1.927, 3.854, 3.406], [-1.927, 3.854, 3.406], [0.0, 3.854, 4.769], [-3.854, 3.854, 4.769], [0.0, 0.0, 4.769], [-3.866, 1.923, 6.133], [-3.844, 5.782, 6.132], [-0.001, 1.926, 6.147], [-1.947, 1.922, 7.486], [-5.762, 5.787, 7.486], [-1.928, 5.781, 7.505], [1.926, 3.853, 8.858], [-5.745, 3.867, 8.859], [-1.964, 3.839, 8.859], [-0.032, 3.794, 10.169], [0.032, 0.054, 10.17], [-3.855, 3.85, 10.288], [-3.994, 5.895, 11.592], [0.138, 5.658, 11.593], [-0.002, 1.923, 11.706], [2.092, 2.159, 13.358], [-2.092, 1.685, 13.36], [-0.323, 3.701, 13.363], [-7.386, 4.003, 13.364], [-2.886, 4.783, 13.424], [-4.821, 2.918, 13.425], [1.925, 3.848, 15.505], [-3.24, 6.378, 15.504], [-0.616, 5.173, 15.504], [-5.167, 4.507, 15.527], [-2.543, 3.19, 15.527], [-0.001, 1.921, 15.533], [-7.4, 4.174, 17.724], [-4.827, 2.888, 17.722], [-2.25, 1.601, 17.71], [-5.463, 6.1, 17.71], [-2.886, 4.812, 17.721], [-0.313, 3.526, 17.724], [-3.22, 6.421, 19.912], [-0.64, 5.135, 19.912], [1.924, 3.851, 19.917], [-5.144, 4.493, 19.908], [-2.57, 3.209, 19.908], [-0.003, 1.924, 19.904], [-2.896, 4.816, 22.103], [-0.327, 3.53, 22.105], [-5.477, 6.109, 22.104], [-4.82, 2.892, 22.103], [-2.238, 1.599, 22.104], [-7.389, 4.178, 22.106]]}, "structure_relaxed_in_r2scan": {"lattice_angstrom": [[3.854, 3.854, 0.0], [-7.707, 3.854, 0.0], [1.933, -1.926, 38.334]], "species": ["Mo", "Mo", "Mo", "Mo", "Mo", "Mo", "Mo", "Mo", "Mo", "Mo", "Mo", "Mo", "P", "P", "P", "Ga", "Ga", "Ga", "P", "P", "P", "Ga", "Ga", "Ga", "P", "P", "P", "Ga", "Ga", "Ga", "P", "P", "P", "Ga", "Ga", "Ga", "P", "P", "P", "Ga", "Ga", "Ga", "P", "P", "P", "Ga", "Ga", "Ga", "P", "P", "P", "Ga", "Ga", "Ga", "P", "P", "P", "Ga", "Ga", "Ga", "P", "P", "P", "Mo", "Mo", "Mo", "Mo", "Mo", "Mo", "Mo", "Mo", "Mo", "Mo", "Mo", "Mo", "Mo", "Mo", "Mo", "Mo", "Mo", "Mo", "Mo", "Mo", "Mo", "Mo", "Mo", "Mo", "Mo", "Mo", "Mo", "Mo", "Mo", "Mo"], "cartesian_positions_angstrom": [[-0.007, 5.776, -14.182], [-4.487, 5.194, -14.147], [0.618, 2.503, -14.148], [-2.527, 7.03, -14.131], [-1.342, 0.667, -14.13], [-1.934, 3.848, -14.092], [2.91, 2.904, -12.063], [-6.78, 4.791, -12.067], [-4.159, 3.615, -11.966], [0.292, 4.085, -11.968], [-1.69, 2.168, -11.951], [-2.176, 5.532, -11.954], [-3.856, 1.922, -10.263], [-3.974, 5.371, -10.216], [0.12, 2.328, -10.219], [-1.98, 5.73, -8.898], [-1.876, 1.976, -8.9], [-5.781, 5.781, -8.762], [1.962, 3.9, -7.505], [-5.816, 3.807, -7.506], [-1.927, 3.852, -7.478], [-3.867, 3.847, -6.14], [-0.0, -0.0, -6.113], [0.013, 3.86, -6.14], [-3.854, 5.781, -4.769], [0.0, 1.927, -4.769], [-3.854, 1.927, -4.769], [-1.927, 1.927, -3.406], [-1.927, 5.781, -3.406], [1.927, 1.927, -3.406], [-1.927, 3.854, -2.044], [-5.781, 3.854, -2.044], [1.927, 3.854, -2.044], [0.0, 0.0, -0.681], [0.0, 3.854, -0.681], [-3.854, 3.854, -0.681], [0.0, 1.927, 0.681], [-3.854, 1.927, 0.681], [-3.854, 5.781, 0.681], [-1.927, 5.781, 2.044], [1.927, 1.927, 2.044], [-1.927, 1.927, 2.044], [-5.781, 3.854, 3.406], [1.927, 3.854, 3.406], [-1.927, 3.854, 3.406], [0.0, 3.854, 4.769], [-3.854, 3.854, 4.769], [0.0, 0.0, 4.769], [-3.875, 1.925, 6.133], [-3.833, 5.782, 6.133], [0.0, 1.927, 6.15], [-1.958, 1.926, 7.493], [-5.749, 5.778, 7.494], [-1.927, 5.779, 7.537], [1.926, 3.852, 8.851], [-5.729, 3.873, 8.891], [-1.978, 3.83, 8.891], [-0.027, 3.751, 10.168], [0.027, 0.097, 10.167], [-3.854, 3.85, 10.368], [-4.046, 5.945, 11.547], [0.191, 5.61, 11.547], [-0.001, 1.923, 11.745], [2.067, 2.119, 13.357], [-2.069, 1.727, 13.357], [-0.339, 3.778, 13.33], [-7.37, 3.922, 13.331], [-2.937, 4.791, 13.411], [-4.774, 2.908, 13.412], [1.926, 3.849, 15.455], [-3.233, 6.374, 15.515], [-0.624, 5.178, 15.515], [-5.176, 4.499, 15.526], [-2.534, 3.199, 15.526], [-0.001, 1.922, 15.527], [-7.405, 4.174, 17.685], [-4.82, 2.888, 17.694], [-2.243, 1.602, 17.674], [-5.467, 6.097, 17.674], [-2.89, 4.811, 17.694], [-0.305, 3.525, 17.685], [-3.218, 6.422, 19.857], [-0.638, 5.13, 19.857], [1.926, 3.849, 19.863], [-5.14, 4.491, 19.848], [-2.57, 3.207, 19.849], [-0.001, 1.923, 19.853], [-2.889, 4.808, 22.028], [-0.333, 3.528, 22.023], [-5.47, 6.108, 22.019], [-4.822, 2.892, 22.028], [-2.241, 1.591, 22.02], [-7.377, 4.172, 22.023]]}}, {"contact_face": "(211)", "contact_strains_percent": [1.9, -0.1], "area_angstrom2": 74.3, "formula": "Ga40Mo56P47", "electron_barrier_eV": 1.13, "hole_barrier_eV": 1.11, "interface_energy_J_per_m2": 1.36, "rough_electron_barriers_at_the_semiconductors_upper_and_lower_faces_from_the_field_in_its_middle_eV": [1.22, 1.03], "k_mesh": [6, 2, 1], "largest_force_eV_per_angstrom": 0.094, "relaxation_settled": true, "thickest_mixed_layer_angstrom": 0.4, "contact_atoms": 56, "contact_atoms_over_3.6_angstrom_from_the_semiconductors": 28, "structure_from_the_learned_potential": {"lattice_angstrom": [[3.854, 3.854, 0.0], [-11.561, 7.707, 0.0], [4.982, -4.21, 35.643]], "species": ["Mo", "Mo", "Mo", "Mo", "Mo", "Mo", "Mo", "Mo", "Mo", "Mo", "Mo", "Mo", "P", "P", "Mo", "Mo", "Mo", "Mo", "P", "P", "P", "P", "Ga", "Ga", "Ga", "Ga", "Ga", "P", "P", "P", "P", "P", "Ga", "Ga", "Ga", "Ga", "Ga", "P", "P", "P", "P", "P", "Ga", "Ga", "Ga", "Ga", "Ga", "P", "P", "P", "P", "P", "Ga", "Ga", "Ga", "Ga", "Ga", "P", "P", "P", "P", "P", "Ga", "Ga", "Ga", "Ga", "Ga", "P", "P", "P", "P", "P", "Ga", "Ga", "Ga", "Ga", "Ga", "P", "P", "P", "P", "P", "Ga", "Ga", "Ga", "Ga", "Ga", "P", "P", "P", "P", "P", "Ga", "Ga", "Ga", "Ga", "Ga", "P", "P", "P", "P", "Mo", "Mo", "Mo", "Mo", "P", "P", "Mo", "Mo", "Mo", "Mo", "Mo", "Mo", "Mo", "Mo", "Mo", "Mo", "Mo", "Mo", "Mo", "Mo", "Mo", "Mo", "Mo", "Mo", "Mo", "Mo", "Mo", "Mo", "Mo", "Mo", "Mo", "Mo", "Mo", "Mo", "Mo", "Mo", "Mo", "Mo", "Mo", "Mo", "Mo", "Mo"], "cartesian_positions_angstrom": [[-7.893, 9.563, -13.948], [-1.464, 3.087, -13.922], [-9.831, 7.631, -13.908], [-4.712, 6.321, -13.911], [-6.654, 4.392, -13.881], [0.459, 5.04, -13.854], [-7.657, 6.848, -12.614], [-2.336, 5.364, -12.58], [-5.671, 8.623, -12.569], [2.751, 4.028, -12.544], [0.909, 2.107, -12.498], [-4.354, 3.543, -12.453], [-0.252, 4.129, -11.72], [-8.342, 9.159, -11.461], [-3.459, 7.613, -11.482], [-5.573, 5.817, -11.436], [-1.904, 2.417, -11.411], [-10.323, 6.961, -11.306], [-0.289, 5.905, -10.456], [-8.081, 5.777, -10.465], [-3.522, 5.298, -10.406], [-0.035, 1.162, -10.386], [-5.839, 5.784, -8.895], [-1.934, 1.925, -8.844], [-6.007, 9.739, -8.844], [1.954, 1.797, -9.086], [-1.918, 5.734, -8.713], [1.921, 3.776, -7.627], [-5.821, 7.74, -7.545], [-5.809, 3.88, -7.483], [-1.879, 3.804, -7.414], [-9.596, 7.753, -7.458], [-7.72, 11.567, -6.159], [-3.896, 7.718, -6.13], [-7.693, 7.711, -6.1], [0.072, 3.836, -6.115], [-3.862, 3.854, -6.107], [0.0, 1.927, -4.769], [-7.708, 5.781, -4.769], [-7.708, 9.634, -4.769], [0.0, 5.781, -4.769], [-3.854, 5.781, -4.769], [-5.781, 9.634, -3.406], [-1.927, 5.781, -3.406], [-5.781, 5.781, -3.406], [1.927, 1.927, -3.406], [-1.927, 1.927, -3.406], [-9.634, 7.708, -2.044], [-1.927, 7.708, -2.044], [-5.781, 7.708, -2.044], [1.927, 3.854, -2.044], [-1.927, 3.854, -2.044], [-3.854, 7.708, -0.681], [0.0, 3.854, -0.681], [-3.854, 3.854, -0.681], [-7.708, 7.708, -0.681], [3.854, 3.854, -0.681], [-7.708, 5.781, 0.681], [0.0, 5.781, 0.681], [-3.854, 5.781, 0.681], [-7.708, 9.634, 0.681], [0.0, 1.927, 0.681], [-1.927, 5.781, 2.044], [-9.634, 9.634, 2.044], [-1.927, 1.927, 2.044], [-5.781, 5.781, 2.044], [-5.781, 9.634, 2.044], [-1.927, 7.708, 3.406], [1.927, 3.854, 3.406], [-1.927, 3.854, 3.406], [-5.781, 7.708, 3.406], [-9.634, 7.708, 3.406], [0.0, 3.854, 4.769], [-7.708, 7.708, 4.769], [3.854, 3.854, 4.769], [-3.854, 3.854, 4.769], [-3.854, 7.708, 4.769], [0.019, 5.775, 6.173], [-7.722, 9.647, 6.149], [-0.008, 1.921, 6.131], [-3.879, 5.764, 6.104], [-7.687, 5.792, 6.115], [-5.75, 9.658, 7.443], [-1.982, 5.756, 7.464], [1.891, 1.995, 7.501], [-5.771, 5.73, 7.497], [-1.878, 1.896, 7.564], [-5.682, 7.721, 8.788], [-9.626, 7.75, 8.818], [-1.886, 3.86, 8.879], [-2.057, 7.661, 8.862], [1.86, 3.824, 9.019], [-3.892, 3.321, 9.951], [-7.627, 7.765, 10.02], [-7.662, 11.473, 10.201], [-0.092, 4.699, 10.282], [-3.956, 7.653, 10.42], [-7.135, 9.473, 11.646], [-7.385, 6.258, 11.744], [-0.645, 1.295, 12.001], [-4.148, 4.32, 12.036], [-5.136, 6.332, 12.845], [-2.161, 2.941, 12.906], [-3.176, 8.042, 12.872], [-10.325, 7.644, 12.913], [-0.217, 4.762, 12.962], [-8.778, 9.486, 13.073], [2.171, 4.03, 13.967], [-6.137, 8.642, 13.955], [-2.864, 5.278, 14.048], [-8.024, 6.634, 14.059], [-4.843, 3.232, 14.095], [0.288, 2.212, 14.088], [-7.054, 10.837, 15.307], [-3.874, 7.62, 15.311], [-5.775, 5.69, 15.321], [-2.577, 2.438, 15.381], [-8.962, 8.897, 15.399], [-0.646, 4.362, 15.43], [-8.684, 5.968, 16.615], [-0.337, 1.465, 16.595], [-3.566, 4.705, 16.595], [-6.756, 7.941, 16.58], [1.601, 3.414, 16.644], [-1.637, 6.612, 16.641], [-9.651, 8.221, 17.938], [-1.304, 3.727, 17.936], [-4.515, 6.952, 17.926], [-7.717, 10.164, 17.961], [0.63, 5.66, 17.951], [-6.441, 5.029, 17.909], [0.935, 2.754, 19.2], [-2.28, 5.985, 19.188], [-5.474, 9.187, 19.186], [-0.984, 0.831, 19.204], [-4.214, 4.048, 19.189], [-7.406, 7.259, 19.2], [-0.012, 5.016, 20.515], [-3.227, 8.249, 20.549], [-10.297, 7.595, 20.544], [-1.947, 3.111, 20.486], [-5.143, 6.308, 20.497], [-8.339, 9.521, 20.527]]}, "structure_relaxed_in_r2scan": {"lattice_angstrom": [[3.854, 3.854, 0.0], [-11.561, 7.707, 0.0], [4.982, -4.14, 35.626]], "species": ["Mo", "Mo", "Mo", "Mo", "Mo", "Mo", "Mo", "Mo", "Mo", "Mo", "Mo", "Mo", "P", "P", "Mo", "Mo", "Mo", "Mo", "P", "P", "P", "P", "Ga", "Ga", "Ga", "Ga", "Ga", "P", "P", "P", "P", "P", "Ga", "Ga", "Ga", "Ga", "Ga", "P", "P", "P", "P", "P", "Ga", "Ga", "Ga", "Ga", "Ga", "P", "P", "P", "P", "P", "Ga", "Ga", "Ga", "Ga", "Ga", "P", "P", "P", "P", "P", "Ga", "Ga", "Ga", "Ga", "Ga", "P", "P", "P", "P", "P", "Ga", "Ga", "Ga", "Ga", "Ga", "P", "P", "P", "P", "P", "Ga", "Ga", "Ga", "Ga", "Ga", "P", "P", "P", "P", "P", "Ga", "Ga", "Ga", "Ga", "Ga", "P", "P", "P", "P", "Mo", "Mo", "Mo", "Mo", "P", "P", "Mo", "Mo", "Mo", "Mo", "Mo", "Mo", "Mo", "Mo", "Mo", "Mo", "Mo", "Mo", "Mo", "Mo", "Mo", "Mo", "Mo", "Mo", "Mo", "Mo", "Mo", "Mo", "Mo", "Mo", "Mo", "Mo", "Mo", "Mo", "Mo", "Mo", "Mo", "Mo", "Mo", "Mo", "Mo", "Mo"], "cartesian_positions_angstrom": [[-7.882, 9.508, -13.953], [-1.478, 3.033, -13.917], [-9.823, 7.571, -13.958], [-4.697, 6.3, -13.95], [-6.622, 4.351, -13.916], [0.486, 4.981, -13.877], [-7.665, 6.756, -12.652], [-2.256, 5.314, -12.58], [-5.655, 8.506, -12.586], [2.742, 3.899, -12.509], [0.87, 1.996, -12.542], [-4.369, 3.573, -12.496], [-0.241, 4.007, -11.737], [-8.359, 9.047, -11.502], [-3.454, 7.564, -11.519], [-5.578, 5.734, -11.43], [-1.908, 2.264, -11.434], [-10.348, 6.865, -11.374], [-0.359, 5.889, -10.568], [-8.111, 5.692, -10.46], [-3.49, 5.294, -10.433], [0.045, 1.114, -10.38], [-5.924, 5.817, -8.886], [-1.887, 1.946, -8.862], [-6.019, 9.768, -8.863], [1.959, 1.834, -9.065], [-1.895, 5.745, -8.749], [1.925, 3.813, -7.6], [-5.836, 7.771, -7.55], [-5.816, 3.883, -7.499], [-1.879, 3.823, -7.425], [-9.6, 7.757, -7.452], [-7.717, 11.571, -6.157], [-3.903, 7.716, -6.143], [-7.699, 7.709, -6.109], [0.063, 3.84, -6.116], [-3.867, 3.856, -6.121], [0.0, 1.927, -4.769], [-7.708, 5.781, -4.769], [-7.708, 9.634, -4.769], [0.0, 5.781, -4.769], [-3.854, 5.781, -4.769], [-5.781, 9.634, -3.406], [-1.927, 5.781, -3.406], [-5.781, 5.781, -3.406], [1.927, 1.927, -3.406], [-1.927, 1.927, -3.406], [-9.634, 7.708, -2.044], [-1.927, 7.708, -2.044], [-5.781, 7.708, -2.044], [1.927, 3.854, -2.044], [-1.927, 3.854, -2.044], [-3.854, 7.708, -0.681], [0.0, 3.854, -0.681], [-3.854, 3.854, -0.681], [-7.708, 7.708, -0.681], [3.854, 3.854, -0.681], [-7.708, 5.781, 0.681], [0.0, 5.781, 0.681], [-3.854, 5.781, 0.681], [-7.708, 9.634, 0.681], [0.0, 1.927, 0.681], [-1.927, 5.781, 2.044], [-9.634, 9.634, 2.044], [-1.927, 1.927, 2.044], [-5.781, 5.781, 2.044], [-5.781, 9.634, 2.044], [-1.927, 7.708, 3.406], [1.927, 3.854, 3.406], [-1.927, 3.854, 3.406], [-5.781, 7.708, 3.406], [-9.634, 7.708, 3.406], [0.0, 3.854, 4.769], [-7.708, 7.708, 4.769], [3.854, 3.854, 4.769], [-3.854, 3.854, 4.769], [-3.854, 7.708, 4.769], [0.025, 5.776, 6.177], [-7.721, 9.646, 6.143], [-0.0, 1.921, 6.126], [-3.87, 5.766, 6.104], [-7.685, 5.792, 6.11], [-5.752, 9.652, 7.441], [-1.974, 5.759, 7.478], [1.896, 1.992, 7.507], [-5.771, 5.737, 7.493], [-1.86, 1.894, 7.575], [-5.682, 7.722, 8.775], [-9.627, 7.741, 8.814], [-1.877, 3.863, 8.887], [-2.045, 7.678, 8.862], [1.898, 3.811, 9.028], [-3.881, 3.278, 9.943], [-7.634, 7.762, 10.003], [-7.622, 11.44, 10.246], [-0.066, 4.671, 10.276], [-3.954, 7.65, 10.406], [-7.082, 9.412, 11.665], [-7.352, 6.244, 11.714], [-0.721, 1.26, 12.02], [-4.126, 4.32, 12.015], [-5.122, 6.313, 12.868], [-2.163, 2.953, 12.928], [-3.234, 8.022, 12.857], [-10.392, 7.612, 12.916], [-0.296, 4.719, 12.945], [-8.805, 9.406, 13.032], [2.143, 4.007, 13.999], [-6.146, 8.66, 13.989], [-2.858, 5.292, 14.024], [-8.037, 6.647, 14.007], [-4.878, 3.266, 14.07], [0.284, 2.205, 14.042], [-7.078, 10.82, 15.326], [-3.888, 7.657, 15.323], [-5.788, 5.691, 15.336], [-2.59, 2.427, 15.368], [-9.027, 8.915, 15.399], [-0.688, 4.364, 15.416], [-8.69, 6.006, 16.629], [-0.352, 1.468, 16.612], [-3.597, 4.726, 16.584], [-6.765, 7.926, 16.591], [1.58, 3.415, 16.628], [-1.644, 6.618, 16.628], [-9.643, 8.236, 17.919], [-1.302, 3.729, 17.9], [-4.527, 6.966, 17.904], [-7.724, 10.179, 17.926], [0.623, 5.674, 17.919], [-6.453, 5.045, 17.887], [0.938, 2.775, 19.183], [-2.275, 6.011, 19.14], [-5.466, 9.211, 19.156], [-0.981, 0.847, 19.172], [-4.198, 4.064, 19.162], [-7.406, 7.286, 19.181], [-0.013, 5.033, 20.452], [-3.228, 8.258, 20.49], [-10.286, 7.626, 20.507], [-1.949, 3.127, 20.446], [-5.135, 6.333, 20.442], [-8.319, 9.535, 20.482]]}}, {"contact_face": "(211)", "contact_strains_percent": [4.8, -0.1], "area_angstrom2": 89.1, "formula": "Ga48Mo68P56", "electron_barrier_eV": 1.36, "hole_barrier_eV": 0.87, "interface_energy_J_per_m2": 1.24, "k_mesh": [6, 2, 1], "largest_force_eV_per_angstrom": 0.096, "relaxation_settled": true, "thickest_mixed_layer_angstrom": 0.6, "contact_atoms": 68, "contact_atoms_over_3.6_angstrom_from_the_semiconductors": 38, "structure_from_the_learned_potential": {"lattice_angstrom": [[3.854, 3.854, 0.0], [-11.561, 11.561, 0.0], [2.915, -0.429, 35.559]], "species": ["Mo", "Mo", "Mo", "Mo", "Mo", "Mo", "Mo", "Mo", "Mo", "Mo", "Mo", "Mo", "Mo", "Mo", "P", "Mo", "Mo", "Mo", "Mo", "Mo", "Mo", "P", "P", "P", "P", "P", "P", "Ga", "Ga", "Ga", "Ga", "Ga", "Ga", "P", "P", "P", "P", "P", "P", "Ga", "Ga", "Ga", "Ga", "Ga", "Ga", "P", "P", "P", "P", "P", "P", "Ga", "Ga", "Ga", "Ga", "Ga", "Ga", "P", "P", "P", "P", "P", "P", "Ga", "Ga", "Ga", "Ga", "Ga", "Ga", "P", "P", "P", "P", "P", "P", "Ga", "Ga", "Ga", "Ga", "Ga", "Ga", "P", "P", "P", "P", "P", "P", "Ga", "Ga", "Ga", "Ga", "Ga", "Ga", "P", "P", "P", "P", "P", "P", "Ga", "Ga", "Ga", "Ga", "Ga", "Ga", "P", "P", "P", "P", "P", "P", "Ga", "Ga", "Ga", "Ga", "Ga", "Ga", "P", "P", "P", "P", "P", "P", "Mo", "Mo", "Mo", "Mo", "Mo", "Mo", "P", "Mo", "Mo", "Mo", "Mo", "Mo", "Mo", "Mo", "Mo", "Mo", "Mo", "Mo", "Mo", "Mo", "Mo", "Mo", "Mo", "Mo", "Mo", "Mo", "Mo", "Mo", "Mo", "Mo", "Mo", "Mo", "Mo", "Mo", "Mo", "Mo", "Mo", "Mo", "Mo", "Mo", "Mo", "Mo", "Mo", "Mo", "Mo", "Mo", "Mo", "Mo", "Mo"], "cartesian_positions_angstrom": [[-2.998, 7.782, -14.002], [-0.256, 7.241, -13.906], [-7.424, 13.291, -13.899], [-1.419, 2.861, -13.88], [1.337, 2.289, -13.863], [-8.441, 8.869, -13.861], [-5.7, 8.35, -13.78], [-4.481, 5.764, -12.691], [-8.89, 11.273, -12.675], [0.996, 4.659, -12.606], [-6.056, 10.696, -12.614], [-3.307, 10.144, -12.584], [3.687, 4.084, -12.516], [-1.792, 5.326, -12.601], [-2.095, 7.772, -11.788], [-9.416, 13.5, -11.452], [-0.709, 2.839, -11.464], [-6.463, 13.062, -11.509], [-4.657, 8.129, -11.408], [0.374, 7.166, -11.366], [-7.644, 8.761, -11.201], [-7.597, 11.146, -10.632], [-0.405, 5.026, -10.486], [-3.964, 5.65, -10.248], [-3.835, 10.284, -10.196], [-7.707, 14.457, -10.032], [0.282, 1.238, -10.031], [-2.034, 2.103, -9.144], [-5.933, 9.524, -9.078], [-9.309, 9.483, -8.989], [-1.997, 9.691, -8.802], [-2.065, 5.778, -8.839], [-9.481, 13.521, -8.59], [1.852, 4.016, -7.531], [-1.954, 7.713, -7.512], [-5.795, 11.473, -7.552], [-5.752, 7.751, -7.461], [-9.503, 11.454, -7.479], [-1.971, 3.839, -7.497], [-7.717, 7.695, -6.158], [-7.632, 11.55, -6.099], [-0.026, 7.706, -6.13], [-3.856, 7.713, -6.113], [0.016, 0.011, -6.178], [-0.037, 3.87, -6.13], [-7.708, 9.634, -4.769], [-7.708, 13.488, -4.769], [-3.854, 5.781, -4.769], [-3.854, 9.634, -4.769], [0.0, 1.927, -4.769], [0.0, 5.781, -4.769], [-5.781, 5.781, -3.406], [-5.781, 9.634, -3.406], [1.927, 5.781, -3.406], [-1.927, 5.781, -3.406], [-9.634, 9.634, -3.406], [1.927, 1.927, -3.406], [-5.781, 7.708, -2.044], [-5.781, 11.561, -2.044], [-1.927, 3.854, -2.044], [-1.927, 7.708, -2.044], [-9.634, 11.561, -2.044], [1.927, 3.854, -2.044], [0.0, 7.708, -0.681], [-3.854, 7.708, -0.681], [0.0, 0.0, -0.681], [0.0, 3.854, -0.681], [-3.854, 11.561, -0.681], [-7.708, 11.561, -0.681], [-3.854, 5.781, 0.681], [-3.854, 9.634, 0.681], [0.0, 1.927, 0.681], [0.0, 5.781, 0.681], [-7.708, 9.634, 0.681], [-7.708, 13.488, 0.681], [1.927, 5.781, 2.044], [-1.927, 5.781, 2.044], [-9.634, 9.634, 2.044], [1.927, 1.927, 2.044], [-5.781, 5.781, 2.044], [-5.781, 9.634, 2.044], [-1.927, 3.854, 3.406], [-1.927, 7.708, 3.406], [-9.634, 11.561, 3.406], [1.927, 3.854, 3.406], [-5.781, 7.708, 3.406], [-5.781, 11.561, 3.406], [0.0, 0.0, 4.769], [0.0, 3.854, 4.769], [-3.854, 11.561, 4.769], [-7.708, 11.561, 4.769], [0.0, 7.708, 4.769], [-3.854, 7.708, 4.769], [0.034, 1.932, 6.137], [0.052, 5.787, 6.11], [-7.73, 9.627, 6.166], [-7.704, 13.483, 6.173], [-3.847, 5.775, 6.11], [-3.935, 9.637, 6.1], [-1.994, 9.624, 7.371], [-1.87, 5.794, 7.435], [-1.878, 1.972, 7.494], [-5.817, 9.607, 7.553], [1.931, 1.932, 7.547], [-5.785, 13.454, 7.569], [-1.954, 7.74, 8.738], [-5.785, 7.592, 8.837], [1.965, 3.921, 8.879], [-1.887, 3.915, 8.866], [-5.809, 11.51, 8.973], [-9.629, 11.556, 8.963], [-3.802, 6.996, 10.026], [-3.887, 4.448, 10.027], [0.038, 4.259, 10.202], [-3.804, 11.107, 10.247], [-0.011, 0.136, 10.354], [-7.748, 11.592, 10.479], [-0.61, 6.7, 11.658], [-8.621, 13.709, 11.95], [-0.143, 2.664, 11.978], [-6.967, 8.791, 12.012], [-5.877, 13.12, 12.018], [-3.893, 8.138, 12.081], [-2.668, 5.891, 12.773], [-3.74, 10.412, 12.828], [-9.393, 11.541, 12.79], [-6.608, 10.98, 12.847], [3.034, 4.418, 12.814], [0.275, 4.879, 12.855], [-5.215, 5.942, 13.186], [-5.5, 8.405, 13.939], [-0.12, 7.433, 14.0], [1.439, 2.375, 13.953], [-7.3, 13.446, 14.024], [-8.354, 9.008, 14.061], [-1.36, 3.016, 14.058], [-2.746, 8.006, 14.214], [-1.611, 5.375, 15.256], [-8.722, 11.398, 15.25], [-5.925, 10.844, 15.31], [0.043, 0.391, 15.265], [1.139, 4.798, 15.301], [-4.292, 5.975, 15.414], [-3.186, 10.355, 15.418], [-1.888, 7.755, 16.657], [-3.059, 3.338, 16.576], [-4.671, 8.312, 16.627], [-6.348, 13.248, 16.585], [-7.416, 8.848, 16.588], [-9.115, 13.774, 16.547], [-0.311, 2.779, 16.531], [-3.375, 5.733, 17.89], [-0.652, 5.153, 17.831], [-6.151, 6.296, 17.91], [-7.803, 11.226, 17.864], [-5.057, 10.686, 17.884], [-10.57, 11.767, 17.841], [2.088, 4.599, 17.815], [-1.024, 7.558, 19.119], [-2.104, 3.133, 19.08], [-3.752, 8.123, 19.152], [-5.43, 13.058, 19.133], [-6.503, 8.667, 19.163], [-8.2, 13.609, 19.128], [0.625, 2.588, 19.112], [-2.47, 5.544, 20.365], [0.285, 4.985, 20.381], [-5.196, 6.106, 20.449], [-6.924, 11.041, 20.416], [-4.093, 10.479, 20.474], [-9.654, 11.584, 20.452], [3.017, 4.431, 20.447]]}, "structure_relaxed_in_r2scan": {"lattice_angstrom": [[3.854, 3.854, 0.0], [-11.561, 11.561, 0.0], [2.924, -0.434, 35.493]], "species": ["Mo", "Mo", "Mo", "Mo", "Mo", "Mo", "Mo", "Mo", "Mo", "Mo", "Mo", "Mo", "Mo", "Mo", "P", "Mo", "Mo", "Mo", "Mo", "Mo", "Mo", "P", "P", "P", "P", "P", "P", "Ga", "Ga", "Ga", "Ga", "Ga", "Ga", "P", "P", "P", "P", "P", "P", "Ga", "Ga", "Ga", "Ga", "Ga", "Ga", "P", "P", "P", "P", "P", "P", "Ga", "Ga", "Ga", "Ga", "Ga", "Ga", "P", "P", "P", "P", "P", "P", "Ga", "Ga", "Ga", "Ga", "Ga", "Ga", "P", "P", "P", "P", "P", "P", "Ga", "Ga", "Ga", "Ga", "Ga", "Ga", "P", "P", "P", "P", "P", "P", "Ga", "Ga", "Ga", "Ga", "Ga", "Ga", "P", "P", "P", "P", "P", "P", "Ga", "Ga", "Ga", "Ga", "Ga", "Ga", "P", "P", "P", "P", "P", "P", "Ga", "Ga", "Ga", "Ga", "Ga", "Ga", "P", "P", "P", "P", "P", "P", "Mo", "Mo", "Mo", "Mo", "Mo", "Mo", "P", "Mo", "Mo", "Mo", "Mo", "Mo", "Mo", "Mo", "Mo", "Mo", "Mo", "Mo", "Mo", "Mo", "Mo", "Mo", "Mo", "Mo", "Mo", "Mo", "Mo", "Mo", "Mo", "Mo", "Mo", "Mo", "Mo", "Mo", "Mo", "Mo", "Mo", "Mo", "Mo", "Mo", "Mo", "Mo", "Mo", "Mo", "Mo", "Mo", "Mo", "Mo", "Mo"], "cartesian_positions_angstrom": [[-3.03, 7.78, -13.988], [-0.283, 7.217, -13.902], [-7.444, 13.292, -13.914], [-1.435, 2.826, -13.866], [1.338, 2.28, -13.844], [-8.477, 8.842, -13.871], [-5.747, 8.339, -13.78], [-4.55, 5.74, -12.697], [-8.89, 11.251, -12.709], [1.021, 4.639, -12.592], [-6.105, 10.688, -12.589], [-3.349, 10.139, -12.561], [3.704, 4.052, -12.457], [-1.78, 5.323, -12.603], [-2.136, 7.772, -11.767], [-9.391, 13.396, -11.408], [-0.701, 2.844, -11.472], [-6.455, 13.044, -11.531], [-4.685, 8.133, -11.425], [0.289, 7.184, -11.389], [-7.634, 8.776, -11.178], [-7.693, 11.196, -10.595], [-0.399, 5.02, -10.496], [-3.897, 5.702, -10.264], [-3.82, 10.28, -10.151], [-7.687, 14.452, -10.048], [0.261, 1.218, -10.054], [-2.011, 2.137, -9.142], [-5.922, 9.519, -9.067], [-9.331, 9.491, -8.982], [-1.959, 9.681, -8.815], [-2.015, 5.778, -8.819], [-9.496, 13.516, -8.612], [1.859, 4.017, -7.558], [-1.939, 7.721, -7.507], [-5.797, 11.466, -7.552], [-5.741, 7.738, -7.464], [-9.517, 11.461, -7.487], [-1.968, 3.851, -7.472], [-7.716, 7.692, -6.162], [-7.643, 11.553, -6.102], [-0.026, 7.707, -6.118], [-3.848, 7.712, -6.111], [0.012, 0.011, -6.184], [-0.019, 3.867, -6.13], [-7.708, 9.634, -4.769], [-7.708, 13.488, -4.769], [-3.854, 5.781, -4.769], [-3.854, 9.634, -4.769], [0.0, 1.927, -4.769], [0.0, 5.781, -4.769], [-5.781, 5.781, -3.406], [-5.781, 9.634, -3.406], [1.927, 5.781, -3.406], [-1.927, 5.781, -3.406], [-9.634, 9.634, -3.406], [1.927, 1.927, -3.406], [-5.781, 7.708, -2.044], [-5.781, 11.561, -2.044], [-1.927, 3.854, -2.044], [-1.927, 7.708, -2.044], [-9.634, 11.561, -2.044], [1.927, 3.854, -2.044], [0.0, 7.708, -0.681], [-3.854, 7.708, -0.681], [0.0, 0.0, -0.681], [0.0, 3.854, -0.681], [-3.854, 11.561, -0.681], [-7.708, 11.561, -0.681], [-3.854, 5.781, 0.681], [-3.854, 9.634, 0.681], [0.0, 1.927, 0.681], [0.0, 5.781, 0.681], [-7.708, 9.634, 0.681], [-7.708, 13.488, 0.681], [1.927, 5.781, 2.044], [-1.927, 5.781, 2.044], [-9.634, 9.634, 2.044], [1.927, 1.927, 2.044], [-5.781, 5.781, 2.044], [-5.781, 9.634, 2.044], [-1.927, 3.854, 3.406], [-1.927, 7.708, 3.406], [-9.634, 11.561, 3.406], [1.927, 3.854, 3.406], [-5.781, 7.708, 3.406], [-5.781, 11.561, 3.406], [0.0, 0.0, 4.769], [0.0, 3.854, 4.769], [-3.854, 11.561, 4.769], [-7.708, 11.561, 4.769], [0.0, 7.708, 4.769], [-3.854, 7.708, 4.769], [0.036, 1.935, 6.138], [0.061, 5.787, 6.116], [-7.72, 9.62, 6.166], [-7.7, 13.484, 6.164], [-3.841, 5.778, 6.12], [-3.928, 9.635, 6.106], [-1.99, 9.63, 7.382], [-1.861, 5.794, 7.443], [-1.869, 1.97, 7.506], [-5.81, 9.599, 7.561], [1.938, 1.941, 7.542], [-5.782, 13.449, 7.556], [-1.936, 7.746, 8.75], [-5.785, 7.58, 8.868], [1.996, 3.92, 8.887], [-1.858, 3.917, 8.874], [-5.818, 11.508, 8.97], [-9.639, 11.555, 8.937], [-3.779, 6.99, 10.052], [-3.856, 4.402, 10.053], [0.081, 4.243, 10.209], [-3.838, 11.086, 10.257], [0.029, 0.098, 10.376], [-7.781, 11.526, 10.435], [-0.599, 6.654, 11.668], [-8.651, 13.7, 11.97], [-0.182, 2.636, 11.97], [-6.963, 8.802, 12.026], [-5.912, 13.168, 12.058], [-3.936, 8.161, 12.084], [-2.711, 5.876, 12.731], [-3.737, 10.44, 12.844], [-9.42, 11.574, 12.805], [-6.603, 11.002, 12.82], [3.042, 4.393, 12.838], [0.246, 4.828, 12.88], [-5.2, 5.972, 13.148], [-5.512, 8.399, 13.928], [-0.122, 7.456, 13.951], [1.399, 2.388, 13.936], [-7.318, 13.429, 14.042], [-8.354, 9.032, 14.058], [-1.406, 3.048, 14.046], [-2.731, 8.04, 14.171], [-1.604, 5.4, 15.272], [-8.743, 11.415, 15.258], [-5.947, 10.868, 15.301], [0.02, 0.407, 15.261], [1.134, 4.833, 15.295], [-4.281, 5.981, 15.389], [-3.211, 10.383, 15.406], [-1.888, 7.769, 16.633], [-3.061, 3.372, 16.568], [-4.652, 8.326, 16.61], [-6.348, 13.262, 16.582], [-7.409, 8.874, 16.581], [-9.121, 13.794, 16.536], [-0.304, 2.788, 16.523], [-3.396, 5.739, 17.873], [-0.67, 5.16, 17.803], [-6.141, 6.312, 17.873], [-7.805, 11.239, 17.833], [-5.05, 10.702, 17.852], [-10.581, 11.768, 17.824], [2.078, 4.61, 17.798], [-1.033, 7.558, 19.075], [-2.128, 3.125, 19.045], [-3.752, 8.124, 19.105], [-5.438, 13.061, 19.092], [-6.507, 8.672, 19.12], [-8.219, 13.607, 19.103], [0.599, 2.585, 19.079], [-2.492, 5.537, 20.31], [0.248, 4.959, 20.33], [-5.215, 6.09, 20.398], [-6.936, 11.044, 20.358], [-4.122, 10.474, 20.387], [-9.671, 11.574, 20.38], [2.986, 4.409, 20.384]]}}, {"contact_face": "(211)", "contact_strains_percent": [5.3, -3.3], "area_angstrom2": 74.3, "formula": "Ga39Mo59P46", "electron_barrier_eV": 1.38, "hole_barrier_eV": 0.85, "interface_energy_J_per_m2": 1.17, "rough_electron_barriers_at_the_semiconductors_upper_and_lower_faces_from_the_field_in_its_middle_eV": [1.57, 1.19], "depth_of_the_deepest_atom_whose_bonding_differs_from_the_bulks_angstrom": 4.0, "k_mesh": [4, 4, 1], "largest_force_eV_per_angstrom": 0.083, "relaxation_settled": true, "thickest_mixed_layer_angstrom": 1.8, "contact_atoms": 59, "contact_atoms_over_3.6_angstrom_from_the_semiconductors": 30, "structure_from_the_learned_potential": {"lattice_angstrom": [[3.854, 7.707, 0.0], [-7.707, 3.854, 0.0], [-1.723, -2.341, 35.482]], "species": ["Mo", "Mo", "Mo", "Mo", "Mo", "Mo", "Mo", "Mo", "Mo", "Mo", "Mo", "Mo", "P", "P", "Mo", "Mo", "Mo", "Mo", "P", "P", "P", "P", "Mo", "Ga", "Ga", "Ga", "Ga", "Ga", "P", "P", "P", "P", "P", "Ga", "Ga", "Ga", "Ga", "Ga", "P", "P", "P", "P", "P", "Ga", "Ga", "Ga", "Ga", "Ga", "P", "P", "P", "P", "P", "Ga", "Ga", "Ga", "Ga", "Ga", "P", "P", "P", "P", "P", "Ga", "Ga", "Ga", "Ga", "Ga", "P", "P", "P", "P", "P", "Ga", "Ga", "Ga", "Ga", "Ga", "P", "P", "P", "P", "P", "Ga", "Ga", "Ga", "Ga", "Ga", "P", "P", "P", "P", "P", "Ga", "Ga", "Ga", "Ga", "Mo", "P", "P", "P", "P", "Mo", "Mo", "Mo", "Mo", "Mo", "P", "Mo", "Mo", "Mo", "Mo", "Mo", "Mo", "Mo", "Mo", "Mo", "Mo", "Mo", "Mo", "Mo", "Mo", "Mo", "Mo", "Mo", "Mo", "Mo", "Mo", "Mo", "Mo", "Mo", "Mo", "Mo", "Mo", "Mo", "Mo", "Mo", "Mo", "Mo", "Mo", "Mo", "Mo", "Mo", "Mo"], "cartesian_positions_angstrom": [[-5.606, 5.62, -14.137], [-3.079, 10.751, -14.157], [0.804, 8.88, -14.078], [-4.319, 8.213, -14.026], [-1.735, 3.768, -13.98], [-0.459, 6.275, -13.871], [-4.235, 3.752, -12.924], [-0.259, 1.811, -12.848], [-1.573, 9.042, -12.769], [2.31, 7.082, -12.736], [1.167, 4.26, -12.715], [-2.957, 6.413, -12.567], [0.118, 7.596, -11.809], [-6.642, 3.606, -11.797], [-2.522, 2.138, -11.517], [-5.516, 5.698, -11.323], [-3.838, 9.149, -11.312], [-0.943, 5.026, -11.298], [1.445, 5.724, -10.82], [-3.318, 4.385, -10.802], [-0.109, 2.769, -10.618], [-3.827, 7.003, -10.289], [-1.595, 7.692, -10.194], [-2.581, 9.776, -8.933], [-2.121, 1.878, -8.981], [-5.896, 5.838, -8.815], [-1.746, 5.518, -8.828], [2.503, 5.796, -8.728], [-1.875, 7.711, -7.604], [-5.838, 3.865, -7.521], [1.965, 7.728, -7.516], [1.921, 3.886, -7.471], [-1.957, 3.717, -7.433], [0.015, 7.712, -6.161], [-3.9, 3.848, -6.121], [-3.82, 7.69, -6.16], [-0.009, 0.022, -6.102], [-0.006, 3.858, -6.099], [-3.854, 1.927, -4.769], [-3.854, 5.781, -4.769], [-3.854, 9.634, -4.769], [0.0, 1.927, -4.769], [0.0, 5.781, -4.769], [1.927, 5.781, -3.406], [-1.927, 1.927, -3.406], [-1.927, 5.781, -3.406], [-1.927, 9.634, -3.406], [-5.781, 5.781, -3.406], [1.927, 7.708, -2.044], [-1.927, 3.854, -2.044], [-1.927, 7.708, -2.044], [-5.781, 3.854, -2.044], [1.927, 3.854, -2.044], [-3.854, 7.708, -0.681], [0.0, 0.0, -0.681], [0.0, 3.854, -0.681], [0.0, 7.708, -0.681], [-3.854, 3.854, -0.681], [-3.854, 9.634, 0.681], [0.0, 1.927, 0.681], [0.0, 5.781, 0.681], [0.0, 9.634, 0.681], [-3.854, 5.781, 0.681], [-1.927, 5.781, 2.044], [-1.927, 9.634, 2.044], [-5.781, 5.781, 2.044], [1.927, 5.781, 2.044], [-1.927, 1.927, 2.044], [-1.927, 7.708, 3.406], [-5.781, 3.854, 3.406], [1.927, 3.854, 3.406], [1.927, 7.708, 3.406], [-1.927, 3.854, 3.406], [0.0, 3.854, 4.769], [0.0, 7.708, 4.769], [-3.854, 3.854, 4.769], [-3.854, 7.708, 4.769], [-3.854, 11.561, 4.769], [0.074, 5.79, 6.15], [-0.036, 9.628, 6.138], [-3.888, 5.768, 6.091], [-3.843, 9.65, 6.123], [-0.011, 1.921, 6.139], [-1.932, 5.762, 7.369], [-1.966, 1.827, 7.489], [-5.781, 5.764, 7.516], [-1.959, 9.724, 7.543], [2.022, 5.864, 7.581], [-1.988, 7.669, 8.706], [-1.974, 3.816, 8.713], [-5.726, 7.74, 8.845], [-5.91, 3.917, 8.995], [2.114, 7.757, 9.074], [-0.054, 7.458, 9.99], [-0.062, 3.445, 9.996], [-3.819, 3.927, 10.162], [-3.798, 7.462, 10.267], [0.074, 0.587, 10.966], [-0.333, 9.298, 11.428], [-5.754, 5.812, 11.534], [-0.984, 5.595, 11.58], [-3.991, 9.827, 11.568], [-3.475, 5.77, 12.345], [-5.113, 3.502, 12.5], [1.448, 6.402, 12.516], [-2.353, 8.331, 12.54], [0.191, 3.672, 12.59], [-1.292, 1.351, 12.801], [-2.173, 3.861, 13.704], [-4.802, 8.434, 13.701], [0.342, 9.059, 13.732], [-3.564, 11.031, 13.739], [-0.892, 6.455, 13.851], [-6.037, 5.847, 13.922], [-2.029, 9.165, 14.989], [-4.553, 4.012, 15.0], [-3.266, 6.56, 14.993], [1.849, 7.218, 15.005], [0.569, 4.647, 15.059], [-0.73, 2.078, 15.102], [-0.491, 7.362, 16.336], [-4.349, 9.257, 16.251], [-1.793, 4.757, 16.283], [-5.612, 6.71, 16.328], [-3.076, 2.211, 16.328], [-6.919, 4.124, 16.328], [0.989, 5.523, 17.595], [-2.842, 7.439, 17.581], [-0.288, 2.955, 17.625], [-4.124, 4.878, 17.612], [2.285, 8.1, 17.617], [-1.554, 10.039, 17.599], [-5.212, 7.544, 18.865], [-1.365, 5.608, 18.923], [-6.479, 5.0, 18.881], [-2.632, 3.075, 18.923], [-3.919, 10.134, 18.849], [-0.06, 8.224, 18.899], [-3.713, 5.712, 20.224], [0.127, 3.791, 20.236], [-4.97, 3.191, 20.2], [-1.134, 1.252, 20.174], [-2.415, 8.302, 20.1], [1.411, 6.389, 20.125]]}, "structure_relaxed_in_r2scan": {"lattice_angstrom": [[3.854, 7.707, 0.0], [-7.707, 3.854, 0.0], [-1.766, -2.554, 35.402]], "species": ["Mo", "Mo", "Mo", "Mo", "Mo", "Mo", "Mo", "Mo", "Mo", "Mo", "Mo", "Mo", "P", "P", "Mo", "Mo", "Mo", "Mo", "P", "P", "P", "P", "Mo", "Ga", "Ga", "Ga", "Ga", "Ga", "P", "P", "P", "P", "P", "Ga", "Ga", "Ga", "Ga", "Ga", "P", "P", "P", "P", "P", "Ga", "Ga", "Ga", "Ga", "Ga", "P", "P", "P", "P", "P", "Ga", "Ga", "Ga", "Ga", "Ga", "P", "P", "P", "P", "P", "Ga", "Ga", "Ga", "Ga", "Ga", "P", "P", "P", "P", "P", "Ga", "Ga", "Ga", "Ga", "Ga", "P", "P", "P", "P", "P", "Ga", "Ga", "Ga", "Ga", "Ga", "P", "P", "P", "P", "P", "Ga", "Ga", "Ga", "Ga", "Mo", "P", "P", "P", "P", "Mo", "Mo", "Mo", "Mo", "Mo", "P", "Mo", "Mo", "Mo", "Mo", "Mo", "Mo", "Mo", "Mo", "Mo", "Mo", "Mo", "Mo", "Mo", "Mo", "Mo", "Mo", "Mo", "Mo", "Mo", "Mo", "Mo", "Mo", "Mo", "Mo", "Mo", "Mo", "Mo", "Mo", "Mo", "Mo", "Mo", "Mo", "Mo", "Mo", "Mo", "Mo"], "cartesian_positions_angstrom": [[-5.599, 5.837, -14.058], [-3.055, 10.969, -14.122], [0.808, 9.107, -14.044], [-4.333, 8.404, -14.011], [-1.744, 3.954, -13.99], [-0.459, 6.485, -13.896], [-4.135, 4.016, -12.814], [-0.233, 2.054, -12.777], [-1.592, 9.247, -12.743], [2.285, 7.237, -12.647], [1.094, 4.522, -12.732], [-2.952, 6.67, -12.625], [0.132, 7.815, -11.852], [-6.697, 3.76, -11.722], [-2.597, 2.236, -11.476], [-5.531, 5.819, -11.285], [-3.869, 9.329, -11.252], [-1.241, 4.844, -11.428], [1.267, 5.878, -10.787], [-3.526, 4.277, -10.489], [-0.206, 2.795, -10.46], [-3.815, 7.157, -10.368], [-1.523, 7.657, -10.219], [-2.534, 9.777, -9.006], [-2.119, 1.865, -8.932], [-5.924, 5.798, -8.786], [-1.888, 5.467, -8.89], [2.461, 5.753, -8.776], [-1.862, 7.667, -7.629], [-5.84, 3.82, -7.514], [1.974, 7.69, -7.522], [1.928, 3.864, -7.458], [-1.949, 3.716, -7.41], [0.022, 7.708, -6.174], [-3.894, 3.842, -6.117], [-3.806, 7.688, -6.168], [-0.014, 0.014, -6.102], [0.002, 3.858, -6.097], [-3.854, 1.927, -4.769], [-3.854, 5.781, -4.769], [-3.854, 9.634, -4.769], [0.0, 1.927, -4.769], [0.0, 5.781, -4.769], [1.927, 5.781, -3.406], [-1.927, 1.927, -3.406], [-1.927, 5.781, -3.406], [-1.927, 9.634, -3.406], [-5.781, 5.781, -3.406], [1.927, 7.708, -2.044], [-1.927, 3.854, -2.044], [-1.927, 7.708, -2.044], [-5.781, 3.854, -2.044], [1.927, 3.854, -2.044], [-3.854, 7.708, -0.681], [0.0, 0.0, -0.681], [0.0, 3.854, -0.681], [0.0, 7.708, -0.681], [-3.854, 3.854, -0.681], [-3.854, 9.634, 0.681], [0.0, 1.927, 0.681], [0.0, 5.781, 0.681], [0.0, 9.634, 0.681], [-3.854, 5.781, 0.681], [-1.927, 5.781, 2.044], [-1.927, 9.634, 2.044], [-5.781, 5.781, 2.044], [1.927, 5.781, 2.044], [-1.927, 1.927, 2.044], [-1.927, 7.708, 3.406], [-5.781, 3.854, 3.406], [1.927, 3.854, 3.406], [1.927, 7.708, 3.406], [-1.927, 3.854, 3.406], [0.0, 3.854, 4.769], [0.0, 7.708, 4.769], [-3.854, 3.854, 4.769], [-3.854, 7.708, 4.769], [-3.854, 11.561, 4.769], [0.08, 5.788, 6.142], [-0.013, 9.633, 6.146], [-3.888, 5.768, 6.104], [-3.824, 9.652, 6.12], [-0.001, 1.924, 6.136], [-1.92, 5.744, 7.365], [-1.937, 1.835, 7.499], [-5.789, 5.767, 7.529], [-1.938, 9.741, 7.539], [2.031, 5.88, 7.558], [-1.951, 7.666, 8.68], [-1.942, 3.813, 8.748], [-5.68, 7.767, 8.84], [-5.882, 3.921, 9.01], [2.146, 7.751, 9.06], [-0.013, 7.461, 9.961], [0.006, 3.706, 10.023], [-3.8, 4.023, 10.181], [-3.738, 7.462, 10.237], [0.117, 0.549, 11.026], [-0.418, 9.24, 11.44], [-5.777, 5.83, 11.533], [-0.999, 5.676, 11.551], [-4.033, 9.798, 11.586], [-3.507, 5.765, 12.321], [-5.203, 3.44, 12.48], [1.435, 6.391, 12.621], [-2.414, 8.327, 12.575], [0.092, 3.637, 12.603], [-1.327, 1.316, 12.805], [-2.238, 3.84, 13.673], [-4.838, 8.383, 13.703], [0.294, 9.031, 13.751], [-3.581, 10.973, 13.783], [-0.941, 6.413, 13.854], [-6.077, 5.81, 13.901], [-2.053, 9.138, 15.052], [-4.603, 3.962, 15.003], [-3.34, 6.53, 15.014], [1.79, 7.181, 15.025], [0.511, 4.601, 15.081], [-0.79, 2.034, 15.112], [-0.554, 7.33, 16.353], [-4.404, 9.23, 16.291], [-1.842, 4.74, 16.273], [-5.679, 6.674, 16.335], [-3.115, 2.186, 16.307], [-6.967, 4.097, 16.322], [0.941, 5.501, 17.574], [-2.9, 7.42, 17.571], [-0.331, 2.933, 17.609], [-4.189, 4.86, 17.586], [2.232, 8.085, 17.629], [-1.611, 10.02, 17.592], [-5.256, 7.539, 18.847], [-1.411, 5.603, 18.876], [-6.534, 4.998, 18.872], [-2.675, 3.071, 18.884], [-3.958, 10.122, 18.829], [-0.116, 8.203, 18.852], [-3.755, 5.728, 20.169], [0.085, 3.807, 20.185], [-5.017, 3.182, 20.142], [-1.175, 1.233, 20.115], [-2.459, 8.297, 20.076], [1.37, 6.373, 20.102]]}}], "notes_on_the_results": {"notes": ["in cells 1, 2, 3 and 4 the two interfaces together are rich in the semiconductor's anions, as the search could choose among a face's endings and add atoms; a real contact with fewer to draw on could have another barrier", "the chemical potentials given are in the middle of the range that the two crystals allow; the search could add or remove atoms at those, as if from a reservoir, and the interface energy includes what that gained; had the two crystals been their only source, with pure elements left over, the same cells would give about 1.6 J/m², or less if those elements reacted in turn", "in 1 of its 4 cells the two crystals have mixed, so the interface isn't abrupt: the barrier there is that of the mixed layer found, and not of the contact's own crystal and face, and the interface energy includes the heat of that reaction, as far as this thin cell and short search let it go"]}, "run_times": ["structure search with the learned potential PET-MAD, 7 runs (93 to 172 atoms): 268 to 861 s each on 16 vCPUs (AMD EPYC, Intel Xeon).", "r²SCAN relaxation in our DFT code, 4 runs (93 to 172 atoms): 238 to 747 s each on 16 vCPUs (AMD EPYC, Intel Xeon).", "r²SCAN single point in our DFT code (93 atoms): 307 s on 16 vCPUs (AMD EPYC).", "r²SCAN single point in our DFT code, 3 runs (143 to 172 atoms): 114 to 465 s each on 16 vCPUs (AMD EPYC, Intel Xeon)."]}